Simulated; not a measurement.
{"formula": "Be2(BO3)I", "space_group": "R-3c", "property": "electric field gradients and quadrupole couplings", "method": {"name": "r²SCAN", "program": "dft", "known_error": "In our tests on 74 crystals, 83 quadrupole couplings of various elements lay typically 10% from the measured ones, and within 25% four times in five, though small ones can be far off."}, "notes": ["The gradients are for atoms at rest. Vzz is the tensor's principal value of largest size. A coupling is the size of eQVzz/h, for the isotope's tabulated quadrupole moment Q (Stone, IAEA, INDC(NDS)-0833, 2021).", "Spin–orbit coupling is left out, which can move the gradients at and beside I. In our tests it moved some heavy elements' by next to nothing, and Bi's in Bi₂Se₃ by over half.", "The remaining notes are on the crystal's structure and ground state.", "The gap in r²SCAN is typically 20 to 30% too narrow, by our tests.", "With spin–orbit coupling a gap in r²SCAN is usually too narrow, so it needn't be nearer the real one than the gap without."], "structure": {"cell": {"a": 4.448, "c": 35.787}, "sites": [["Be", "12c", 0, 0, 0.0713], ["B", "6a", 0, 0, 0.25], ["O", "18e", 0.3086, 0, 0.25], ["I", "6b", 0, 0, 0]], "relaxed_in": "r²SCAN", "starting_structure": "a guess, made by putting other elements into another crystal's structure, and relaxing or resizing it with learned potentials"}, "values": {"sites": {"Be": {"Vzz_1e21_V_per_m2": 0.51, "asymmetry": 0.0, "isotope": "9Be", "quadrupole_coupling_size_MHz": 0.649, "highest_NQR_line_MHz": 0.324}, "B": {"Vzz_1e21_V_per_m2": 2.58, "asymmetry": 0.0, "isotope": "11B", "quadrupole_coupling_size_MHz": 2.53, "highest_NQR_line_MHz": 1.27}, "O": {"Vzz_1e21_V_per_m2": 6.31, "asymmetry": 0.77, "isotope": "17O", "quadrupole_coupling_size_MHz": 3.9, "highest_NQR_line_MHz": 1.07}, "I": {"Vzz_1e21_V_per_m2": 43.4, "asymmetry": 0.0, "Vzz_axis": "along c (towards a neighbouring Be)", "isotope": "127I", "quadrupole_coupling_size_MHz": 722, "highest_NQR_line_MHz": 217}}}, "ground_state": {"method": "r²SCAN", "program": "dft", "energy_above_hull_meV_per_atom": 0, "magnetic_order": "none"}, "notes_on_the_results": {"notes": ["By Löwdin's projections, I's p orbital along the axis of Vzz holds 1.50 electrons, and the two across it 1.90 each on average. These counts move charge from anions to cations, so they compare only between sites with like neighbours, and to about 0.03 electron. In our tests such counts followed large changes of a gradient, but not always those of about 10%."]}, "run_times": {"this_property": ["r²SCAN single point with electric field gradients (14 atoms, 242 k-points): 17 s on 4 vCPUs (Intel Xeon).", "r²SCAN single point (14 atoms, 242 k-points): 16 s on 4 vCPUs (Intel Xeon).", "Together these used 2.2 vCPU-minutes."]}}